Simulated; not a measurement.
{"formula": "MgTiCoNi", "space_group": "F-43m", "property": "Bader charges", "method": {"name": "r²SCAN, with Bader's analysis of the density", "program": "our DFT code", "known_error": "In our tests on over 100 crystals, our DFT code's and VASP's mean charges of an element differed by 0.01 e in the median, and by about 0.3 e at most, in perchlorates, where our DFT code's match a calculation with all the electrons."}, "notes": ["A Bader charge is not an oxidation state: in a salt it's usually smaller, and in an alloy it also counts how the atoms share the space.", "Our own script averages the atoms' charges, and gives any maximum of the density on a bond between two like atoms of a non-metal or metalloid to those atoms.", "Electrons between the atoms, as in an electride, count as an atom's unless the density has a maximum there.", "The remaining notes are on the crystal's structure and ground state.", "r²SCAN puts the magnetic metals Cr, Fe and Co too low in energy beside many of their compounds, so one that has been made can seem unstable, most of all where that element is among its competing phases.", "r²SCAN can give a metal moments that are too large, or that the real one lacks, and can choose the wrong order."], "structure": {"cell": {"a": 5.979}, "sites": [["Mg", "4a", 0, 0, 0], ["Ti", "4b", 0.5, 0.5, 0.5], ["Co", "4c", 0.25, 0.25, 0.25], ["Ni", "4d", 0.75, 0.75, 0.75]], "relaxed_in": "r²SCAN", "starting_structure": "a calculated one from the Alexandria database"}, "values": {"mean_charges_e": {"Mg": 1.57, "Ti": 1.29, "Co": -1.31, "Ni": -1.55}, "mean_basin_volumes_Å3": {"Mg": 5.0, "Ti": 10.5, "Co": 18.7, "Ni": 19.2}}, "ground_state": {"method": "r²SCAN", "program": "our DFT code", "energy_above_hull_meV_per_atom": 78, "magnetic_order": "antiferromagnetic"}, "run_times": {"this_property": ["Our DFT code, r²SCAN single point with Bader charges (8 atoms, 2,048 k-points, spin-polarised): 73 s on 16 vCPUs (AMD EPYC)."]}}